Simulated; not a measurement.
{"formula": "Sb2OTe2", "space_group": "C2/m", "property": "point defect", "of": {"defect": "O vacancy"}, "method": {"name": "DD-RSH-CAM supercell at one k-point, with the atoms held where r²SCAN+rVV10 left them after a search in PBEsol, and corrected for its size", "program": "VASP 6.6.1, with our DFT code for the band gap and the permittivities, and pydefect 0.10.1 for the correction", "known_error": "Seven anion vacancies' levels were 0.2 eV from measured ones on average."}, "notes": ["In our tests on nine oxides of Zn, Cd or main-group metals, DD-RSH-CAM's gap was always wider than the measured one, by 0.7 eV on average. So this gap may be too wide, and levels may lie nearer one edge or both than is given.", "The remaining notes are on the crystal's structure and ground state.", "The ground state's two gaps alone don't show whether spin–orbit coupling has inverted the bands.", "Without spin–orbit coupling, a narrow gap in r²SCAN+rVV10 of a compound of Sb, Te, Hg or Tl can be too wide as well as too narrow."], "caution": "Some of these results are doubtful; see the notes after them.", "values": {"host_band_gap_eV": 0.35}, "structure": {"cell": {"a": 12.039, "b": 4.227, "c": 11.207, "beta": 103.61}, "sites": [["Sb", "4i", 0.1138, 0, 0.3781], ["Sb", "4i", 0.2087, 0, 0.8801], ["O", "4i", 0.2591, 0, 0.0641], ["Te", "4i", 0.351, 0, 0.4078], ["Te", "4i", 0.4268, 0, 0.8213]], "relaxed_in": "r²SCAN+rVV10", "starting_structure": "a guess, made by putting other elements into another crystal's structure, and relaxing or resizing it with learned potentials"}, "ground_state": {"method": "r²SCAN+rVV10", "program": "our DFT code", "energy_above_hull_meV_per_atom": 50, "magnetic_order": "none"}, "notes_on_the_results": {"notes": ["Those differ slightly, which adds to the error of any difference between the runs, and can by itself fail a check.", "Charges from +2 to 0 were calculated, in a supercell of 50 atoms whose images lie 11.2 Å apart. There, at one mean-value k-point, away from Γ, VASP relaxed seven defect structures with PBEsol, and then, with r²SCAN+rVV10, the best at each charge that the defect held. A relaxation stops, often at its first step in the second functional, once it is predicted to gain under 4 meV more in the first or 8 meV in the second, and that gain is counted. One that runs out of steps may have up to 50 meV left. The size correction (after Kumagai and Oba) uses a static permittivity taken as 13 to over 200 by axis. In our DFT code's perturbation theory with r²SCAN a polar vibration is too near zero in frequency to fix the permittivity, and that vibration is taken as real and very soft. That functional gives this crystal a direct gap of only 0.31 eV, so the permittivity is a rough one, from a coarse k-mesh that avoids the points of high symmetry.", "VASP then ran DD-RSH-CAM on three of the defect's structures and on the perfect cell, with the atoms held. Those are the states that were stable in r²SCAN or might become so, and the hybrid hasn't tested any other charge. The valence-band top is the perfect cell's highest level, moved by r²SCAN's step from its k-point to the true top, and the gap of 0.4 eV is DD-RSH-CAM's by our DFT code. These values leave out spin–orbit coupling, which narrows the ground state's gap by 0.03 eV. DD-RSH-CAM's share of exact exchange falls from 100% at short range to 7% at long range, which is the inverse of the crystal's electronic permittivity, and is half way between at 0.4 Å.", "As the Fermi level rises through the gap, the defect's charge seems to go from +2 to +1, then 0. (+2/+1) isn't settled: at a charge of +1, not every starting structure settled in the search for a distortion that traps its electron. (+1/0) isn't settled: at a charge of +1, not every starting structure settled in the search for a distortion that traps its electron. It isn't known whether the defect can turn negative.", "Counting from the valence-band top, the study from r²SCAN+rVV10's energies, in HSE06's gap of 0.4 eV, has (+2/+1) not settled; (+1/0) not settled. Not all of that study's levels are settled.", "At a charge of +2, its 3 nearest Sb (at first 2.01 to 2.21 Å away) move by 0.2 to 0.5 Å outwards.", "At a charge of +2, DD-RSH-CAM leaves a force of 0.9 eV/Å, net of any in the perfect cell, on an atom, so that state might gain up to some tenths of an eV by relaxing.", "These further numbers aren't settled. By DD-RSH-CAM's own states, at +2, +1 and 0, the metastable (+1/0) lies 0.04 eV below the conduction-band bottom, and (+2/+1) lies 0.11 eV inside the conduction band."]}, "run_times": {"this_property": ["Our DFT code, r²SCAN DFPT permittivity and Born charges with their ground state (10 atoms, 150 k-points, further k-points of its own for the field's response): 5.6 min on 16 vCPUs (Intel Xeon).", "Our DFT code, RPA@r²SCAN dielectric matrix at one q-point with its ground state (10 atoms, 3 k-points, 1,156 empty bands, 150 eV screening cutoff): 29 s on 16 vCPUs (Intel Xeon).", "Our DFT code, DD-RSH-CAM single point (10 atoms, 81 k-points): 5.9 min on 16 vCPUs (Intel Xeon).", "Our DFT code, DD-RSH-CAM's screened stand-in single point with band energies, 4 runs (10 atoms, 81 k-points): from 4.8 min (bands at 3 k-points) to 8.9 min (bands at 8 k-points) on 16 vCPUs, summing to 25 min.", "Our DFT code, r²SCAN single point, 2 runs (10 atoms): 10 s (36 k-points) and 22 s (150 k-points) on 4 vCPUs (AMD EPYC).", "Our DFT code, r²SCAN single point with band energies, 2 runs (10 atoms, 96 k-points): 9 s (bands at 51 k-points) and 17 s (bands at 159 k-points) on 16 vCPUs (AMD EPYC).", "Our DFT code, r²SCAN single point with band energies (10 atoms, 96 k-points, bands at 4 k-points): 24 s on 4 vCPUs (Intel Xeon).", "Our DFT code, HSE06 single point with band energies, 4 runs (10 atoms, 81 k-points): from 2.4 min (bands at 1 k-point) to 9.2 min (bands at 8 k-points) on 16 vCPUs, summing to 21 min.", "Our DFT code, r²SCAN DFPT permittivity and Born charges with their ground state (10 atoms, 30 k-points): 2.1 min on 16 vCPUs (Intel Xeon).", "Our DFT code, r²SCAN DFPT Γ-point phonons with their ground state (10 atoms, 30 k-points): 7.8 min on 16 vCPUs (Intel Xeon).", "pydefect, finite-size charge corrections, 8 runs: 2 to 5 s each on 4 vCPUs, summing to 24 s.", "Its runs, timed or not, include those on the perfect crystal, and the semilocal search for the defect's structures."]}}